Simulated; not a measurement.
{"formula": "TiTa2C2", "space_group": "C2/c", "property": "relaxed structure and formation energy", "method": {"name": "r²SCAN", "program": "dft", "known_error": "On alloys and other crystals with few anions or none in our tests, it missed measured formation enthalpies by 0.05 eV per atom and volumes by 1.5% on average. Its competing phases and elements may have used any of our builds. Put on one zero, their energies agreed within 0.13 meV per atom in nine of ten, but about one magnetic run in fifty ended in another state."}, "notes": ["A learned potential took the relaxation's first steps, and DFT finished it. No distortion of lower symmetry was looked for, except any that an order of spins or orbitals brings, so the crystal may be unstable against one.", "The values with spin–orbit coupling rest on a further run, with no atom moved. All the others leave it out.", "The hull is built from a list of measured and predicted phases of these elements, in the same method. Most of those were relaxed by a learned potential and then loosely by DFT, which in a few left the potential's cell as it was.", "In our tests the cohesive energies of 22 transition metals missed by 0.4 eV per atom on average, and a compound carries its elements' errors in proportion.", "The states at the Fermi level are averaged over about 0.1 eV.", "A label such as Ta1 counts that element's sites, in the structure's order.", "The formation energy is relative to ω-Ti (lower in r²SCAN than its usual form), bcc Ta and graphite."], "structure": {"cell": {"a": 5.364, "b": 9.334, "c": 5.376, "beta": 109.68}, "sites": [["Ti", "4e", 0, 0.0713, 0.25], ["Ta", "4e", 0, 0.4284, 0.25], ["Ta", "4e", 0, 0.7524, 0.25], ["C", "8f", 0.2478, 0.0827, 0.0014]], "relaxed_in": "r²SCAN", "before_relaxation": {"source": "a calculated one from the Alexandria database", "space_group": "C2/c", "cell": {"a": 5.373, "b": 9.398, "c": 5.386, "beta": 109.13}, "sites": [["Ti", "4e", 0, 0.07, 0.25], ["Ta", "4e", 0, 0.4295, 0.25], ["Ta", "4e", 0, 0.7521, 0.25], ["C", "8f", 0.2474, 0.0833, 0.0016]]}}, "values": {"formation_energy_eV_per_atom": -0.732, "energy_above_hull_meV_per_atom": 121, "cohesive_energy_eV_per_atom": 7.9, "band_gap_eV": 0.0, "states_at_fermi_level_per_eV_per_atom": 0.55, "unenhanced_sommerfeld_coefficient_mJ_per_K2_per_mol_of_atoms": 1.29, "density_g_per_cm3": 11.37, "volume_Å3_per_atom": 12.67, "magnetic_order": "none", "formation_energy_with_spin_orbit_eV_per_atom": -0.735, "band_gap_with_spin_orbit_eV": 0.0, "states_at_fermi_level_with_spin_orbit_per_eV_per_atom": 0.52, "dimensions_of_bonding": 3, "is_polar": false, "nearest_neighbours_Å": {"Ti–C": 2.11, "Ta–C": 2.12}, "neighbours": {"Ti": "4 C (2 at 2.11 and 2 at 2.18 Å), 10 Ta at 2.98 to 3.33 Å and 2 Ti at 3.00 Å", "Ta1": "4 C (2 at 2.12 and 2 at 2.21 Å), 5 Ti (2 at 3.00, 2 at 3.09 and 1 at 3.33 Å) and 7 Ta at 3.00 to 3.17 Å", "Ta2": "4 C (2 at 2.18 and 2 at 2.22 Å), 5 Ti (1 at 2.98, 2 at 3.15 and 2 at 3.17 Å) and 7 Ta at 3.02 to 3.17 Å", "C": "2 Ti at 2.11 and 2.18 Å and 4 Ta at 2.12 to 2.22 Å"}, "lowest_mixture_of_other_formulas": [{"formula": "Ta2C", "space_group": "P-3m1", "share_of_atoms": 0.45, "formation_energy_eV_per_atom": -0.698, "structure_is_from": "the Materials Project"}, {"formula": "Ti3Ta3C5", "space_group": "Cm", "share_of_atoms": 0.367, "formation_energy_eV_per_atom": -0.912, "structure_is_from": "our own calculations"}, {"formula": "Ti6C5", "space_group": "C2/m", "share_of_atoms": 0.183, "formation_energy_eV_per_atom": -0.984, "structure_is_from": "Alexandria"}], "energy_above_that_mixture_meV_per_atom": 97}, "notes_on_the_results": {"notes": ["Through its 4 C, Ti shares edges with 2 Ti and 3 Ta, and corners with 10 Ta. Through its 4 C, Ta1 shares edges with 2 Ti and 3 Ta, and corners with 4 Ti and 6 Ta (Ta–C–Ta 91 to 178°). Through its 4 C, Ta2 shares edges with 1 Ti and 3 Ta, and corners with 6 Ti and 6 Ta (Ta–C–Ta 91 to 178°).", "The crystal lies 121 meV per atom above another structure of this formula, one from our own calculations in space group R-3m. That structure has a formation energy of −0.853 eV per atom and 12.4 Å³ per atom, and is listed with 5 atoms in its primitive cell. On its own mesh of k-points, that structure's gap is zero in r²SCAN.", "No lower state came from starting with parallel or opposed spins."]}, "run_times": {"relaxation_and_ground_state": ["The learned potential PET-MAD, first guess at the structure, which DFT may not use (10 atoms): 12 s on 4 vCPUs (AMD EPYC).", "r²SCAN single point, 12 runs: from 6 s (10 atoms, 80 k-points, spin-polarised) to 37 s (20 atoms, 144 k-points, spin-polarised, light settings) on 4 vCPUs, summing to 4.2 min.", "r²SCAN relaxation (10 atoms, 288 k-points, 7 steps): 33 s on 4 vCPUs (Intel Xeon 6975P-C).", "r²SCAN relaxation (10 atoms, 9×9×9 k-mesh, 4 steps): 3 s on one H100 GPU.", "r²SCAN single point with band energies (10 atoms, 360 k-points, bands at 476 k-points): 46 s on 4 vCPUs (Intel Xeon Platinum 8375C).", "r²SCAN single point with density of states (10 atoms, 180 k-points, 1,440-point k-mesh for the density of states): 7 s on 16 vCPUs (AMD EPYC).", "r²SCAN+SOC single point with density of states (10 atoms, 180 k-points, 1,440-point k-mesh for the density of states): 35 s on 16 vCPUs (AMD EPYC).", "Together these used 34 vCPU-minutes and 3 s of an H100."]}}